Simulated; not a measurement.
{"formula": "Tl3U2NpS6", "space_group": "C2/m", "property": "Bader charges", "method": {"name": "r²SCAN+rVV10, with Bader's analysis of the density", "program": "our DFT code", "known_error": "In our tests on over 100 crystals, our DFT code's and VASP's mean charges of an element differed by 0.01 e in the median, and by about 0.3 e at most, in perchlorates, where our DFT code's match a calculation with all the electrons."}, "notes": ["A Bader charge is not an oxidation state: in a salt it's usually smaller, and in an alloy it also counts how the atoms share the space.", "Our own script averages the atoms' charges, and gives any maximum of the density on a bond between two like atoms of a non-metal or metalloid to those atoms.", "The values leave out spin–orbit coupling.", "The remaining notes are on the crystal's structure and ground state.", "A partly filled 5f shell has several states in r²SCAN, and a calculation can end in one that is up to 0.1 eV per atom above the lowest, with another gap and another ranking of the magnetic orders.", "The ground state's moments on uranium and neptunium are the spins alone, without the orbital moments that spin–orbit coupling brings. The real moments on uranium and neptunium, and their order, may be quite different, or they may vanish.", "r²SCAN puts the filled 5f levels of uranium and neptunium too high and the empty ones too low, so the real gap may be much wider than r²SCAN's.", "With spin–orbit coupling a gap in r²SCAN+rVV10 is usually too narrow, so it needn't be nearer the real one than the gap without.", "r²SCAN+rVV10 can choose the wrong magnetic order, or give one to a crystal that really has none."], "structure": {"cell": {"a": 7.066, "b": 12.224, "c": 7.856, "beta": 107.48}, "sites": [["Tl", "2a", 0, 0, 0], ["Tl", "4g", 0, 0.3342, 0], ["U", "4h", 0, 0.1673, 0.5], ["Np", "2d", 0, 0.5, 0.5], ["S", "4i", 0.2333, 0, 0.7029], ["S", "8j", 0.236, 0.3324, 0.7056]], "relaxed_in": "r²SCAN+rVV10", "starting_structure": "a calculated one from the Alexandria database"}, "values": {"mean_charges_e": {"Tl": 0.59, "U": 1.92, "Np": 1.82, "S": -1.24}, "mean_basin_volumes_Å3": {"Tl": 30.2, "U": 21.1, "Np": 21.2, "S": 28.3}}, "ground_state": {"method": "r²SCAN+rVV10", "program": "our DFT code", "energy_above_hull_meV_per_atom": 50, "magnetic_order": "antiferromagnetic"}, "run_times": {"this_property": ["Our DFT code, r²SCAN+rVV10 single point with Bader charges (24 atoms, 96 k-points, spin-polarised): 8.3 min on 16 vCPUs (Intel Xeon)."]}}